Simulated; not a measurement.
{"formula": "SrRh2", "space_group": "P6_3/mmc", "property": "Bader charges", "method": {"name": "r²SCAN, with Bader's analysis of the density", "program": "our DFT code", "known_error": "In our tests on over 100 crystals, our DFT code's and VASP's mean charges of an element differed by 0.01 e in the median, and by about 0.3 e at most, in perchlorates, where our DFT code's match a calculation with all the electrons."}, "notes": ["Sites are numbered by element in the order of the structure's list, and are given only where an element's atoms differ by 0.05 e or more.", "A Bader charge is not an oxidation state: in a salt it's usually smaller, and in an alloy it also counts how the atoms share the space.", "Our own script averages the atoms' charges, and gives any maximum of the density on a bond between two like atoms of a non-metal or metalloid to those atoms.", "Electrons between the atoms, as in an electride, count as an atom's unless the density has a maximum there."], "values": {"mean_charges_e": {"Sr": 1.28, "Rh": -0.64}, "charges_of_unlike_sites_e": {"Rh1": -0.56, "Rh2": -0.66}, "mean_basin_volumes_Å3": {"Sr": 16.5, "Rh": 20.1}}, "structure": {"cell": {"a": 5.416, "c": 8.947}, "sites": [["Sr", "4f", "1/3", "2/3", 0.0679], ["Rh", "2a", 0, 0, 0], ["Rh", "6h", 0.8324, 0.6648, 0.25]], "relaxed_in": "r²SCAN", "starting_structure": "a calculated one from the Alexandria database"}, "ground_state": {"method": "r²SCAN", "program": "our DFT code", "energy_above_hull_meV_per_atom": 12, "magnetic_order": "none"}, "notes_on_the_results": {"notes": ["The remaining notes are on the crystal's structure and ground state.", "The crystal lies 12 meV per atom above another structure of this formula, a measured one (COD 1523824) in space group Fd-3m."]}, "run_times": {"this_property": ["Our DFT code, r²SCAN single point with Bader charges (12 atoms, 486 k-points): 29 s on 4 vCPUs (AMD EPYC)."]}}